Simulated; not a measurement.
{"formula": "Mg3MoPd12", "space_group": "P4/mmm", "property": "orbital make-up of the electronic states", "method": {"name": "r²SCAN, with Löwdin's projections of the states", "program": "our DFT code", "known_error": "In our tests on 61 crystals, our DFT code and VASP agreed within 0.05 eV on a centre and 1 point on a share nine times in ten, but another choice of orbitals often changes a share by 10 to 60% of itself, and typically moves a centre by 0.1 eV, or by 0.3 for an early metal's d and 0.7 for a metal's p."}, "notes": ["Our DFT code projects the states on free atoms' orbitals, made orthogonal by Löwdin's method, and our own script averages over energy, so counts and shares are approximate.", "A shell's centre is the mean energy of the middle 80% of its filled states, over all its element's atoms, and its marks are the means around their 10% and 90% points. Its count includes its share of the bonds, so a formally empty shell has one too.", "Energies are from the Fermi level, and states are counted down to −12 eV, or −17 for Mo 4d. A shell may have gaps between its marks, so its centre is a mean and needn't be a level. Weight in a distant band can pull a mark far out, and the centre too.", "Densities of states are of both spins, and are converged to about 5%, except beside narrow peaks and in dips. Those at the Fermi level are averaged over about 0.1 eV, so beside a steep edge they take in its tail.", "The rest of the states lies in shells that aren't named, such as most elements' outer s, or in no orbital, as between the atoms. Most metals' empty p shells aren't projected on, so their neighbours' counts and shares take in part of that weight."], "values": {"filled_shells": {"Mo 4d": {"electrons_per_atom": 5.0, "centre_eV": -3.14, "lower_mark_eV": -5.5, "upper_mark_eV": -0.4}, "Pd 4d": {"electrons_per_atom": 9.4, "centre_eV": -2.76, "lower_mark_eV": -4.7, "upper_mark_eV": -0.9}}, "states_at_the_fermi_level_per_eV_per_atom": 0.74, "mean_states_per_eV_per_atom_in_ranges_from_the_fermi_level": {"−1.5 to 0 eV": 1.19, "−0.3 to 0 eV": 0.95, "0 to 0.3 eV": 0.57, "0 to 1.5 eV": 0.48}, "shares_at_the_fermi_level_percent": {"Pd 4d": 72, "Mo 4d": 10, "the rest": 18}, "states_at_the_fermi_level_per_eV_per_atom_of_its_element": {"Mo 4d": 1.12, "Pd 4d": 0.71}}, "structure": {"cell": {"a": 3.906, "c": 15.831}, "sites": [["Mg", "1a", 0, 0, 0], ["Mg", "2g", 0, 0, 0.2489], ["Mo", "1b", 0, 0, 0.5], ["Pd", "1c", 0.5, 0.5, 0], ["Pd", "1d", 0.5, 0.5, 0.5], ["Pd", "2h", 0.5, 0.5, 0.2533], ["Pd", "4i", 0, 0.5, 0.1258], ["Pd", "4i", 0, 0.5, 0.3807]], "relaxed_in": "r²SCAN", "starting_structure": "a calculated one from the Alexandria database"}, "ground_state": {"method": "r²SCAN", "program": "our DFT code", "energy_above_hull_meV_per_atom": 13, "magnetic_order": "none"}, "notes_on_the_results": {"notes": ["Within 1.5 eV of the Fermi level the density of states, per eV and atom and averaged over about 0.1 eV, is highest (1.98) at the lower end of that range. Within 1.5 eV of the Fermi level it is lowest (0.28) at +1.15 eV."]}, "run_times": {"this_property": ["Our DFT code, r²SCAN single point with density of states (16 atoms, 243 k-points, 1,445-point k-mesh for the density of states): 21 s on 16 vCPUs (AMD EPYC)."]}}